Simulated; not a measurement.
{"formula": "Sr4PtAsO", "space_group": "I4mm", "property": "optical response and colour of a metal", "method": {"name": "r²SCAN+rVV10", "program": "dft", "known_error": "In our tests on 21 metals, its reflectance near 633 nm missed the measured one by 4 percentage points in the median, but by 19 to 28 in copper, TiN and AuAl₂, and in an earlier test by 38 in VN."}, "notes": ["The spectrum is that of independent particles, without local fields or spin–orbit coupling. The free electrons' damping isn't calculated, but taken as 0.1 eV. The transitions between bands are smeared by 0.1 eV, and their lifetimes, which would smooth peaks and dips, are left out.", "A reflectance is a flat surface's at normal incidence, and the colour is that of its mirror reflection in daylight. They and ε are means over polarisations. The film is free-standing and has that mean ε, and the sunlight is AM1.5G. The sphere is far smaller than the wavelength, and a value for a range is a mean over photon energy. The dip is the lowest clear local minimum from 390 to 750 nm, and its place is only rough.", "The lowest plasmon is taken as the first energy at which ε₁ rises through zero with an ε₂ under 2, or under 5 if that zero is sharp. The strongest peak of energy loss can lie far higher."], "values": {"unscreened_plasma_energy_of_free_electrons_eV": 2.21, "least_unscreened_plasma_energy_over_polarisations_eV": 0.44, "polarisation_of_plasmon_and_onset": "across c", "lowest_plasmon_eV": 7.04, "interband_onset_eV": 0.33, "reflectance_percent": {"450 nm": 36, "550 nm": 25, "633 nm": 32, "650 nm": 30}, "permittivity_at_633_nm": {"ε1": 11, "ε2": 5.8}, "dip_in_reflectance": {"wavelength_nm": 540, "reflectance_percent": 25}, "interband_ε2": {"0.5 eV": 2.7, "0.75 eV": 3.2, "1 eV": 4.4, "1.25 eV": 5.4, "1.5 eV": 3.3, "2 eV": 6.9, "3 eV": 11, "5 eV": 5.2}, "colour_CIELAB": {"L*": 61, "a*": 9, "b*": -9, "C*": 13}, "sunlight_absorbed_by_an_opaque_piece_percent": 70, "daylight_through_a_10_nm_film_percent": 53, "width_of_hyperbolic_range_eV": 0.3, "absorption_of_a_small_sphere_in_water_um2_per_um3": {"400 to 700 nm": 11, "700 to 1350 nm": 7.0}, "mean_interband_ε2_from_800_to_2500_nm": 4.0}, "structure": {"cell": {"a": 4.839, "c": 15.873}, "sites": [["Sr", "2a", 0, 0, 0], ["Sr", "2a", 0, 0, 0.3495], ["Sr", "4b", 0, 0.5, 0.1768], ["Pt", "2a", 0, 0, 0.811], ["As", "2a", 0, 0, 0.5424], ["O", "2a", 0, 0, 0.1681]], "relaxed_in": "r²SCAN+rVV10", "starting_structure": "a calculated one from the Alexandria database"}, "ground_state": {"method": "r²SCAN+rVV10", "program": "dft", "energy_above_hull_meV_per_atom": 83, "magnetic_order": "none"}, "notes_on_the_results": {"notes": ["The free electrons' plasma energy is 2.21 eV (2.7 across c and 0.4 along c). The plasmon is given for light polarised across c, where the crystal conducts best. That polarisation's ε₁ first rises through zero at 0.82 eV, but with an ε₂ of 6.0 that is too damped to count as a plasmon. The lowest zero that is sharp, or has little loss, is the plasmon at 7.04 eV. By axis, the lowest plasmons are: 7.04 eV (a zero at 0.82 eV is too damped) across c and none under 8 eV (a zero at 3.41 eV is too damped) along c.", "Up to 8 eV, the mean ε₂ of the transitions between bands has local peaks of 5.4 at 1.2 eV, 8.0 at 2.1 eV, 11 at 3.0 eV and 8.3 at 3.7 eV. For light polarised across c, the ε₂ of the transitions between bands first reaches 1 at 0.33 eV. A clear window, in which it stays under 1 just above the plasmon, is looked for only where the plasmon lies under 5 eV.", "At 633 nm, by axis, ε is 8.1 + 5.5i across c and 17 + 6.2i along c. Depending on the polarisation, it reflects 29% across c and 39% along c, a contrast of 10 points.", "Between 0.5 and 5 eV, a small sphere of it in water absorbs with its most prominent peak at 1.40 eV, where its cross-section for each volume is 10 μm² per μm³ and ε is 1.8 + 4.7i for the polarisation that absorbs most. By 5 eV that cross-section has risen further, to 67. The sphere's plasmon needs ε₁ near −3.5 and a small ε₂.", "From 0.3 eV, the lowest energy that is looked at, to 0.60 eV the crystal is hyperbolic: ε₁ is negative for one polarisation and positive for another, and in both larger in size than ε₂. The loss matters least at 0.34 eV, where ε is −45 + 18i across c and 9.0 + 0.67i along c. Its upper end is set by the negative ε₁, and just beyond it ε is −7.4 + 7.6i across c."]}, "run_times": {"this_property": ["r²SCAN+rVV10 single point with independent-particle optics (7 atoms, 392 k-points, 196-point k-mesh for the optics, 117 bands, k·p interpolation between the k-points): 61 s on 4 vCPUs (AMD EPYC)."]}}